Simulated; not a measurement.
{"formula": "AuSnAs", "space_group": "C2", "property": "surface energy and work function", "of": {"face": "(1 0 0)", "termination": "As, with Sn at 0.17 Å beneath it as cut"}, "method": {"name": "r²SCAN+rVV10 on a slab", "program": "dft", "known_error": "In our r²SCAN tests, work functions were 0.2 eV too low on average and up to 0.7 (37 faces of 16 crystals), and five elements' mean surface energies within 21% of measurement; compounds' are untested."}, "notes": ["The surface stress is rough: in our test on one face of a metal, it went from 0.8 to 1.9 N/m with the mesh and the thickness.", "The cut breaks 2.3 As–As (2.46 Å) and 2.3 Sn–Sn (2.81 Å) bonds per nm², for the two new faces together.", "The slab is bare and stoichiometric. A learned potential (PET-OMat) chose its cut and starting positions, from which r²SCAN+rVV10 relaxed it. A reconstruction may have been missed, and no other thickness was tried.", "The values leave out spin–orbit coupling."], "caution": "The crystal's structure or ground state is in some doubt; see the notes after the results.", "structure": {"cell": {"a": 7.598, "b": 6.555, "c": 6.638, "beta": 117.62}, "sites": [["Au", "4c", 0.2458, 0, 0.2641], ["Sn", "4c", 0.2072, 0.3724, 0.087], ["As", "4c", 0.1818, 0.142, 0.5786]], "relaxed_in": "r²SCAN+rVV10", "starting_structure": "a calculated one, made by putting other elements into a structure from the Materials Project or the Crystallography Open Database and relaxing it with the learned potential PET-OMat", "slab": {"atoms": 30, "thickness_A": 16.8, "surface_cell": {"a": 6.55, "b": 6.64, "gamma": 90.0}}}, "values": {"surface_energy_J_per_m2": 0.66, "work_function_eV": 4.95, "tensile_surface_stress_averaged_over_directions_N_per_m": 0.3, "outer_atoms_move_out_from_slab_middle_A": {"As": 0.16}}, "ground_state": {"method": "r²SCAN+rVV10", "program": "dft", "energy_above_hull_meV_per_atom": 24, "magnetic_order": "none"}, "notes_on_the_results": {"notes": ["The remaining notes are on the crystal's structure and ground state.", "The crystal lies 24 meV per atom above another structure of this formula, one from our own calculations in space group P2_13.", "The ground state's bands, in r²SCAN+rVV10, touch or overlap only slightly, and that functional can close a real gap."]}, "run_times": {"this_property": ["The learned potential PET-OMat, first guess at the structure, which DFT may not use (6 atoms): 7 s on 4 vCPUs (AMD EPYC).", "The learned potential PET-OMat, screening and relaxations of candidate slabs, 3 runs (at most 128 atoms): from 56 s (1 face) to 6.0 min (14 faces) on 16 vCPUs (AMD EPYC), summing to 8.2 min.", "r²SCAN+rVV10 relaxation in a fixed cell, 4 runs (cell with vacuum): from 41 s (18 atoms, 64 k-points, 6 steps) to 2.4 min (36 atoms, 24 k-points, 9 steps) on 16 vCPUs (AMD EPYC), summing to 6.0 min.", "r²SCAN+rVV10 single point, 8 runs: from 22 s (6 atoms, 1,452 k-points) to 1.9 min (36 atoms, 54 k-points, cell with vacuum) on 16 vCPUs (AMD EPYC), summing to 7.3 min.", "Together these used 5.8 vCPU-hours.", "These runs were for 4 cuts of its faces together."]}}